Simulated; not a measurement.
{"formula": "Ti2Te", "space_group": "C2/m", "property": "altermagnetism and spin splitting", "method": {"name": "r²SCAN", "program": "dft", "known_error": "Its classing of a given order agreed with a second analysis for all 137 antiferromagnets in our tests, so it is as sure as the calculated order and structure."}, "notes": ["The values leave out spin–orbit coupling.", "The remaining notes are on the crystal's structure and ground state.", "r²SCAN can give a metal moments that are too large, or that the real one lacks, and can choose the wrong order."], "caution": "The crystal's structure or ground state is in some doubt; see the notes after the results.", "values": {"is_altermagnet": false, "largest_spin_moment_within_a_sphere_μB": 0.6}, "structure": {"cell": {"a": 14.3, "b": 3.676, "c": 9.449, "beta": 91.25}, "sites": [["Ti", "4i", 0.082, 0, 0.4198], ["Ti", "4i", 0.2106, 0, 0.1309], ["Ti", "4i", 0.262, 0, 0.6058], ["Ti", "4i", 0.4053, 0, 0.3632], ["Te", "4i", 0.1469, 0, 0.8537], ["Te", "4i", 0.4257, 0, 0.8036]], "relaxed_in": "r²SCAN", "starting_structure": "a calculated one from the Open Quantum Materials Database"}, "ground_state": {"method": "r²SCAN", "program": "dft", "energy_above_hull_meV_per_atom": 33, "magnetic_order": "antiferromagnetic"}, "notes_on_the_results": {"notes": ["In the calculated order, spins are parallel out to 2.73 Å, and opposed in all of the Ti3–Ti4 pairs at 3.04 Å and in all at 3.11 Å. That leaves out the Ti atoms with smaller moments. An element's sites are numbered as they come in the structure. The real crystal's pattern can be another.", "It isn't an altermagnet, since a translation takes one spin's atoms to the other's, which makes the two spins' bands the same at every k-point. None of the orders that were searched is one.", "The remaining notes are on the crystal's structure and ground state.", "Learned potentials relaxed some other structures of this formula and put them higher, and DFT didn't calculate them, so one may still be lower."]}}